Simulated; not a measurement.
{"title": "Selective deposition: binding and first reactions of Hf(NO₃)₄ [tetrakis(nitrato)hafnium] on β-Si₃N₄(0001) with 6.0 OH and 6.0 NH per nm²", "notation": "A star marks what is bound to the surface. NO₃ is nitrato.", "series": [{"series": "Selective deposition: Hf(NO₃)₄ [tetrakis(nitrato)hafnium] on each surface", "what_changes": "the surface"}, {"series": "Selective deposition: each precursor on β-Si₃N₄(0001) with 6.0 OH and 6.0 NH per nm²", "what_changes": "the precursor"}], "method": {"slab": "The slab was cut from the bulk crystal, with five atomic planes. Its lowest layers are held at the bulk's places, and their cut bonds are capped with H. Its top was annealed with the learned potential PET-MAD-S 1.6, and r²SCAN+rVV10 then chose among several forms. For this record DFT relaxed all but the 60 held atoms of the slab's 150 (Si₄₅N₆₀H₃₆O₉), in a periodic cell of 13.16 by 13.16 Å at 120° (1.50 nm²) that is 30 Å high.", "dft": "Plane-wave PAW DFT, with a cutoff of 540 eV (around which the plane waves fade out), the Γ point alone, Gaussian smearing of 0.01 eV and a dipole correction. Each gas is one molecule in a box, at the same cutoff. Structures were converged on r²SCAN+rVV10's own forces, to 0.03 eV/Å unless a doubt says otherwise, by our optimiser, in which a learned potential only chooses the next point. Each energy is then a single point with a search for lower electronic states, magnetic ones included. The values in HSE06-D3(BJ), optB88-vdW, rev-vdW-DF2 and ωB97M-V are such single points on r²SCAN+rVV10's structures, and not those methods' own minima or saddles.", "search_for_poses": "Poses of the whole molecule were proposed by the learned potential PET-MAD-S 1.6.0 and another learned potential, from 240 starts and by brief heating. DFT relaxed 7 of the lowest. The bound state is the lowest that stayed whole, of those and of the reactions' own starts, and a lower one may exist.", "search_for_reactions": "The sorts of reaction were chosen by rule, from the molecule's groups and the face's sites. Each was searched with the potential PET-MAD (PET-MAD-S 1.6, learned from r²SCAN without spin), with D3(BJ) added, from many docked starts at a few sites of each kind and from the lowest poses, by climbing from half-made bonds and by driving them. A second search with a learned potential proposed further paths. DFT followed the likeliest paths of the likeliest sorts, going by their tops and by how firmly their products are held. A product is its own path's, and a lower one may lie at another site. A saddle has a negative curvature in DFT, and was followed down on both sides. No barrier was searched for between the gas, the bound state and a path's own start. A lower path, or another reaction altogether, may exist.", "warnings": "The optimiser's points go through the program's interface for dynamics, which can warn of a trajectory's energy whenever the search jumps to an unrelated structure. A real change of electronic state at a given structure shows against its single point, and is then listed as a doubt.", "states": "All of these are r²SCAN+rVV10's, unless a key names another method. An atom's number is its place in the cell, and a bonded neighbour is any atom within about 1.3 times the sum of the covalent radii, which at a saddle can be a mere contact. Energies count from the surface before the step, with any arriving gas far away. An imaginary wavenumber is from DFT's curvature along a direction that the optimiser's model gave, so its size is a lower limit. A slab's gap and edges are those of the whole thin slab at its k-points, surface states and underside included, so they aren't the material's own. Where a molecule has no bound empty level, its LUMO is a state of its box. The dipole is the whole cell's, and is positive where its positive end is on top. Lists of vibrations hold the other atoms still, and so can give a smaller imaginary one. Positions are those of the molecule and the atoms that hold it, with the vacuum along +z."}, "known_errors": ["This method's transition states missed our check against measurements: r²SCAN+rVV10 put 18 of 19, mostly of small molecules on silicon and metals, lower against the gas than experiments do, and was off by 0.38 eV on average (76% of their mean size, or 3.7 decades in a rate at 250 °C), and rev-vdW-DF2 by 0.30 eV (59%). A second check judged r²SCAN+rVV10's mean errors by pass marks that we fixed beforehand. Its measurements are mostly of small molecules, and its desorptions mostly of weakly bound ones, near 200 K. The 55 free-energy barriers to desorption from metals were 22% off, mostly too high, which passes, but is no better than guessing one value for all (rev-vdW-DF2 was 30% off, mostly too low, and misses). Without Au and Ag r²SCAN+rVV10's error is 32%, which would miss. The 31 on bare oxides and graphite were 18% off, which passes (rev-vdW-DF2 was 29% off, and misses). The 20 prefactors of desorption were 1.5 decades off, mostly too high, which only just passes, but is no better than guessing one value for all. The 16 free-energy barriers to a first reaction on metals were 26% off, mostly too low, which misses (rev-vdW-DF2 was 26% off, mostly too low, and misses). The 14 free-energy barriers to a layer's decomposition on metals were 51% off, mostly too high, which misses, and is no better than guessing one value for all (rev-vdW-DF2 was 50% off, and misses). The worst was four times too high, in a perfect layer that left its fragments no free site, and 3 more layers gave no value. The 10 chances that a precursor reacts at a collision were 4.2 decades off, too high in 8, which misses, and is no better than guessing one value for all (rev-vdW-DF2 was 4.0 decades off, too high in 8, and misses). About half of those references are our estimates from the dose that saturates a face, whereas the calculation is for its best site. The 12 chances that H₂ or CH₄ reacts at a collision with a metal were 1.6 decades off, too high in 12, which passes (rev-vdW-DF2 was 1.0 decades off, too high in 10, and passes). The 43 full layers' densities were 27% off, which misses. On metals the outcome was right for 42 of 43 molecules that react on heating, and 18 of 27 that leave whole, which misses. Another 5 of its slowest cases hadn't ended. No rate was checked for a precursor of Mo, Ru or Hf, on a native oxide, or for any precursor on a layer.", "In r²SCAN+rVV10, 39 bound states moved by 0.02 eV on average (1% of the binding), and by 0.2 eV at most. The tops of 34 fastest reactions moved by 0.11 eV (11% of the barrier): four were lower by 0.1 to 0.5 eV, and three were higher, the worst by 0.8 and 1.2 eV. Once a slower reaction's top fell by 0.5 eV, which made it the fastest. Both searches share their potentials and their rules for sites, so they can miss the same path.", "Outside the rates, energies are electronic ones, extrapolated to no smearing, with no zero-point, thermal or entropy terms and no spin–orbit coupling. They hold for this slab and coverage, and the slab's size wasn't varied for this case.", "The face is one ideal slab, without steps, defects or impurities other than any that its description names, and it carries one such molecule in each cell.", "These are calculated steps on ideal slabs, and no forecast of whether or where a film grows, even where the methods agree. A rule that we built on such steps called 22 of 50 published cases of selective deposition rightly (44%), where always saying “no selectivity” gets 25.", "The hydroxylated Si₃N₄ slab isn't in its lowest form. The values here count from the slab as it was prepared, unless they say otherwise."], "doubts": ["Some of these results are doubtful; see the notes after them."], "binding": {"value": {"quantity": "adsorption energy, which is negative where it binds. With its sign turned it's the barrier to desorption, if none lies in the way of adsorption", "eV": {"r²SCAN+rVV10": -1.85, "HSE06-D3(BJ)": -1.69, "optB88-vdW": -1.87, "rev-vdW-DF2": -1.48, "ωB97M-V": -1.96}, "agreement": "The slab's 5 methods with dispersion agree on the sign, and span 0.48 eV, or 26% of r²SCAN+rVV10's value."}, "relaxed_poses_above_the_lowest_in_r²SCAN+rVV10_eV": "0.00, 0.04, 0.12, 0.20, 0.39, 0.57, 1.11. These are the relaxations' own energies, before any search for a lower magnetic state.", "held_by": "1 bond between its Hf and the face's O and 3 hydrogen bonds between its O and the face's H", "shortest_distances_Å": {"its Hf to the face's O": 2.0, "its O to the face's H": 2.01}, "its_most_stretched_bond": "Hf–O, by 6%", "states": {"the surface alone": {"bonded_neighbours_Å": {"Si85": "O133 1.63, N99 1.72, N94 1.72, N79 1.74", "O133": "H136 0.97, Si85 1.63"}, "bader_charges_e": {"Si85": 3.25, "O133": -1.46}, "gap_eV": {"r²SCAN+rVV10": 4.69, "HSE06-D3(BJ)": 5.07}, "band_edges_from_the_vacuum_eV": {"r²SCAN+rVV10": {"highest_filled": -6.61, "lowest_empty": -1.92}, "HSE06-D3(BJ)": {"highest_filled": -7.25, "lowest_empty": -2.17}}, "dipole_e_Å": -1.2}, "the free molecule": {"bonded_neighbours_Å": {"Hf151": "8 O at 2.18 to 2.18, N157 2.62, N165 2.62, N153 2.62, N161 2.62"}, "bader_charges_e": {"Hf151": 2.7}, "homo_lumo_gap_eV": {"r²SCAN+rVV10": 4.41, "HSE06-D3(BJ)": 5.88}}, "the bound molecule": {"bonded_neighbours_Å": {"Si85": "O133 1.62, N99 1.71, N94 1.71, N79 1.75", "O133": "Si85 1.62, Hf151 2.00", "Hf151": "9 O at 2.00 to 2.32, N161 2.67, N165 2.69, N157 2.73, N153 2.74"}, "bader_charges_e": {"Si85": 3.25, "O133": -1.51, "Hf151": 2.72, "sum over the atoms from the gas": -0.21}, "gap_eV": {"r²SCAN+rVV10": 2.51, "HSE06-D3(BJ)": 3.63}, "dipole_e_Å": -1.24}}, "vibrations": {"method": "r²SCAN+rVV10, harmonic, with imaginary wavenumbers written as negative", "moving_atoms": "H5HfN5O13", "zero_point_energy_less_the_reactants_eV": 0.05, "wavenumbers_per_cm": [3618, 3604, 3586, 3240, 3126, 1669, 1648, 1621, 1606, 1587, 1310, 1281, 1263, 1247, 1204, 1112, 1060, 1052, 1024, 1017, 895, 881, 870, 866, 816, 803, 802, 800, 791, 780, 774, 771, 728, 716, 713, 707, 706, 643, 579, 546, 450, 403, 352, 335, 322, 300, 294, 279, 276, 269, 255, 250, 248, 235, 224, 215, 205, 185, 172, 160, 121, 108, 104, 97, 85, 81, 68, 63, 52, 45, 38, 34]}, "positions_Å": "N79 1.93 1.36 11.57; Si85 1.53 2.22 13.04; N94 2.21 3.79 13.14; N99 -0.17 2.42 12.95; O133 1.90 1.31 14.33; Hf151 2.34 1.18 16.28; O152 0.08 1.30 16.45; N153 -0.03 2.57 16.34; O154 -1.07 3.15 16.33; O155 1.11 3.16 16.22; O156 4.15 0.19 17.26; N157 4.72 -0.14 16.17; O158 5.77 -0.72 16.11; O159 4.05 0.22 15.13; O160 3.82 2.82 16.17; N161 3.67 3.20 17.42; O162 4.24 4.15 17.87; O163 2.87 2.45 18.07; O164 1.72 -0.93 16.18; N165 1.40 -1.05 17.45; O166 0.93 -2.05 17.89; O167 1.63 0.01 18.11"}, "reactions": [{"sort": "exchange of its NO₃ with the face's O–H", "equation": "O–H* + Hf(NO₃)₄ → O–Hf(NO₃)₃* + HNO₃", "reacting_bonds": {"where_the_path's_search_began": "at an OH bonded to one Si, with that group's own hydrogen", "bonds_to_form": ["H142–O163", "Hf151–O139"], "bonds_to_break": ["O139–H142"], "bonds_free_to_break_or_stay": ["Hf151–O160", "Hf151–O163"]}, "outcome": "Two saddles were found on the path. The product has a lower form, which a learned potential found and DFT relaxed, and the way to it wasn't calculated.", "values": [{"quantity": "barrier, from the bound molecule to the highest saddle", "eV": {"r²SCAN+rVV10": 1.07, "HSE06-D3(BJ)": 1.08, "optB88-vdW": 1.1, "rev-vdW-DF2": 1.03, "ωB97M-V": 1.14}, "agreement": "The slab's 5 methods with dispersion span 0.11 eV, or 10% of r²SCAN+rVV10's value."}, {"quantity": "energy of the highest saddle, from the reactants apart", "eV": {"r²SCAN+rVV10": -0.78, "HSE06-D3(BJ)": -0.61, "optB88-vdW": -0.78, "rev-vdW-DF2": -0.45, "ωB97M-V": -0.82}, "agreement": "The slab's 5 methods with dispersion agree on the sign, and span 0.37 eV, or 47% of r²SCAN+rVV10's value."}, {"quantity": "reaction energy with all the products on the surface, from the reactants apart", "eV": {"r²SCAN+rVV10": -0.79, "HSE06-D3(BJ)": -0.62, "optB88-vdW": -0.78, "rev-vdW-DF2": -0.45, "ωB97M-V": -0.84}, "agreement": "The slab's 5 methods with dispersion agree on the sign, and span 0.39 eV, or 49% of r²SCAN+rVV10's value."}, {"quantity": "reaction energy with the by-product in the gas, from the reactants apart", "eV": {"r²SCAN+rVV10": 0.02, "HSE06-D3(BJ)": -0.1, "optB88-vdW": -0.13, "rev-vdW-DF2": 0.09, "ωB97M-V": -0.04}, "agreement": "The slab's 5 methods with dispersion disagree on the sign, and span 0.22 eV."}, {"quantity": "the same, with the product in its settled form", "eV": {"r²SCAN+rVV10": -0.08, "HSE06-D3(BJ)": -0.23, "optB88-vdW": -0.28, "rev-vdW-DF2": -0.04, "ωB97M-V": -0.17}, "agreement": "The slab's 5 methods with dispersion agree on the sign, and span 0.24 eV, about a value near zero."}, {"quantity": "desorption energy of the by-product, which includes the surface's relaxation afterwards, with no barrier searched for", "eV": {"r²SCAN+rVV10": 0.8, "HSE06-D3(BJ)": 0.52, "optB88-vdW": 0.65, "rev-vdW-DF2": 0.54, "ωB97M-V": 0.79}, "agreement": "The slab's 5 methods with dispersion agree on the sign, and span 0.28 eV, or 35% of r²SCAN+rVV10's value."}], "notes": ["Where two minima follow each other on the path, the saddle between them wasn't located. They can differ in conformation or in bonding."], "states": [{"state": "the path's start", "is": "a minimum", "energy_eV": -1.04, "lengths_Å": {"H142–O163": 2.38, "Hf151–O139": 2.29, "O139–H142": 1.01, "Hf151–O160": 2.25, "Hf151–O163": 2.24}, "bonded_neighbours_Å": {"O139": "H142 1.01, Si88 1.67, Hf151 2.29", "H142": "O139 1.01", "Hf151": "9 O at 2.18 to 2.29, N165 2.64, N153 2.66, N157 2.67, N161 2.68", "O160": "N161 1.27, Hf151 2.25", "O163": "N161 1.31, Hf151 2.24"}, "bader_charges_e": {"O139": -1.47, "H142": 0.62, "Hf151": 2.71, "O160": -0.58, "O163": -0.67, "sum over the atoms from the gas": -0.09}, "gap_eV": {"r²SCAN+rVV10": 2.82, "HSE06-D3(BJ)": 3.95}, "dipole_e_Å": -1.67}, {"state": "saddle 1", "is": "a saddle", "energy_eV": -0.8, "lengths_Å": {"H142–O163": 2.52, "Hf151–O139": 2.2, "O139–H142": 1.03, "Hf151–O160": 2.12, "Hf151–O163": 2.89}, "angles_deg": {"O139–H142–O163": 89, "Hf151–O163–H142": 59, "H142–O139–Hf151": 107, "O160–Hf151–O139": 98, "O163–Hf151–O139": 62}, "imaginary_wavenumber_per_cm": 72, "bonded_neighbours_Å": {"O139": "H142 1.03, Si88 1.69, Hf151 2.20", "H142": "O139 1.03", "Hf151": "8 O at 2.12 to 2.24, N165 2.64, N153 2.65, N157 2.67", "O160": "N161 1.32, Hf151 2.12", "O163": "N161 1.25"}, "bader_charges_e": {"O139": -1.47, "H142": 0.62, "Hf151": 2.72, "O160": -0.68, "O163": -0.59}, "gap_eV": {"r²SCAN+rVV10": 2.75, "HSE06-D3(BJ)": 3.87}, "dipole_e_Å": -1.61}, {"state": "intermediate 1", "is": "a minimum", "energy_eV": -0.85, "lengths_Å": {"H142–O163": 2.58, "Hf151–O139": 2.18, "O139–H142": 1.02, "Hf151–O160": 2.08, "Hf151–O163": 3.35}}, {"state": "intermediate 2", "is": "a minimum", "energy_eV": -0.86, "lengths_Å": {"H142–O163": 1.52, "Hf151–O139": 2.16, "O139–H142": 1.03, "Hf151–O160": 2.14, "Hf151–O163": 3.33}}, {"state": "saddle 2", "is": "a saddle", "energy_eV": -0.78, "lengths_Å": {"H142–O163": 1.13, "Hf151–O139": 2.06, "O139–H142": 1.31, "Hf151–O160": 2.23, "Hf151–O163": 3.31}, "angles_deg": {"O139–H142–O163": 171, "Hf151–O163–H142": 42, "H142–O139–Hf151": 98, "O160–Hf151–O139": 82, "O163–Hf151–O139": 47}, "imaginary_wavenumber_per_cm": 154, "bonded_neighbours_Å": {"O139": "Si88 1.67, Hf151 2.06", "H142": "O163 1.13", "Hf151": "8 O at 2.06 to 2.23, N165 2.64, N153 2.64, N157 2.65", "O160": "N161 1.27, Hf151 2.23", "O163": "H142 1.13, N161 1.31"}, "bader_charges_e": {"O139": -1.49, "H142": 0.65, "Hf151": 2.72, "O160": -0.62, "O163": -0.66}, "gap_eV": {"r²SCAN+rVV10": 1.95, "HSE06-D3(BJ)": 3.06}, "dipole_e_Å": -1.15}, {"state": "the path's end", "is": "a minimum", "energy_eV": -0.79, "lengths_Å": {"H142–O163": 1.08, "Hf151–O139": 2.04, "O139–H142": 1.41, "Hf151–O160": 2.25, "Hf151–O163": 3.32}, "bonded_neighbours_Å": {"O139": "Si88 1.66, Hf151 2.04", "H142": "O163 1.08", "Hf151": "8 O at 2.04 to 2.25, N165 2.64, N153 2.65, N157 2.66", "O160": "N161 1.26, Hf151 2.25", "O163": "H142 1.08, N161 1.33"}, "bader_charges_e": {"O139": -1.5, "H142": 0.65, "Hf151": 2.71, "O160": -0.6, "O163": -0.67}, "gap_eV": {"r²SCAN+rVV10": 1.85, "HSE06-D3(BJ)": 2.97}, "dipole_e_Å": -1.14}, {"state": "the surface after the step", "is": "a minimum", "lengths_Å": {"Hf151–O139": 1.9}, "bonded_neighbours_Å": {"O139": "Si88 1.63, Hf151 1.90", "Hf151": "O139 1.90, O164 2.14, O156 2.17, O152 2.19, O155 2.21, O167 2.21, O159 2.26, N165 2.62, N153 2.66, N157 2.66"}, "bader_charges_e": {"O139": -1.47, "Hf151": 2.69}, "gap_eV": {"r²SCAN+rVV10": 2.04, "HSE06-D3(BJ)": 3.15}, "band_edges_from_the_vacuum_eV": {"r²SCAN+rVV10": {"highest_filled": -6.32, "lowest_empty": -4.28}, "HSE06-D3(BJ)": {"highest_filled": -6.94, "lowest_empty": -3.8}}, "dipole_e_Å": -0.96}, {"state": "the leaving gas", "is": "a molecule of NHO₃", "lengths_Å": {"H142–O163": 0.97}, "bonded_neighbours_Å": {"H142": "O163 0.97", "O160": "N161 1.19", "O163": "H142 0.97, N161 1.42"}, "bader_charges_e": {"H142": 0.6, "O160": -0.4, "O163": -0.68}, "homo_lumo_gap_eV": {"r²SCAN+rVV10": 5.13, "HSE06-D3(BJ)": 6.71}}, {"state": "the settled product", "bonded_neighbours_Å": {"O139": "Si88 1.64, Hf151 1.89", "Hf151": "O139 1.89, O167 2.15, O155 2.17, O156 2.18, O164 2.21, O152 2.23, O159 2.24, N165 2.62, N153 2.64, N157 2.65"}, "bader_charges_e": {"O139": -1.45, "Hf151": 2.69}, "gap_eV": {"r²SCAN+rVV10": 1.66, "HSE06-D3(BJ)": 2.76}, "dipole_e_Å": -0.67}], "vibrations_at_its_top": {"method": "r²SCAN+rVV10, harmonic, with imaginary wavenumbers written as negative", "moving_atoms": "H2HfN4O13", "zero_point_energy_less_the_reactants_eV": -0.04, "wavenumbers_per_cm": [3662, 1746, 1708, 1680, 1665, 1607, 1467, 1244, 1215, 1214, 1130, 1036, 1026, 1020, 1016, 1012, 864, 806, 803, 801, 789, 782, 780, 778, 769, 725, 707, 701, 698, 643, 430, 379, 329, 329, 322, 312, 294, 272, 271, 256, 242, 228, 225, 196, 190, 167, 154, 145, 121, 117, 109, 101, 88, 85, 70, 55, 41, 36, 31, -100]}, "positions_Å": {"saddle 2": "Si88 3.86 4.01 13.02; O139 4.32 4.73 14.46; H142 5.51 4.28 14.75; Hf151 3.86 5.51 16.31; O152 3.96 5.00 18.42; N153 4.21 3.73 18.24; O154 4.32 2.95 19.12; O155 4.33 3.44 16.98; O156 4.35 7.35 15.18; N157 4.44 8.10 16.24; O158 4.62 9.27 16.20; O159 4.31 7.41 17.32; O160 6.07 5.48 16.53; N161 6.80 4.49 16.23; O162 7.76 4.16 16.85; O163 6.46 3.82 15.16; O164 1.93 4.48 16.60; N165 1.24 5.57 16.62; O166 0.13 5.66 16.99; O167 1.96 6.58 16.20", "the surface after the step": "Si88 3.88 4.01 13.00; O139 4.30 4.84 14.33; Hf151 4.84 5.42 16.07; O152 6.84 5.46 16.96; N153 7.17 4.26 16.60; O154 8.20 3.74 16.85; O155 6.22 3.70 15.91; O156 4.56 7.38 15.18; N157 4.69 8.07 16.29; O158 4.60 9.25 16.33; O159 4.94 7.31 17.29; O164 3.86 4.16 17.49; N165 2.69 4.75 17.42; O166 1.74 4.40 18.03; O167 2.71 5.74 16.60"}}, {"sort": "exchange of its NO₃ with the face's N–H", "equation": "N–H* + Hf(NO₃)₄ → N–Hf(NO₃)₃* + HNO₃", "reacting_bonds": {"where_the_path's_search_began": "at an NH bonded to two Si, with that group's own hydrogen", "bonds_to_form": ["H130–O152", "Hf151–N97"], "bonds_to_break": ["N97–H130"], "bonds_free_to_break_or_stay": ["Hf151–O152", "Hf151–O155"]}, "outcome": "4 saddles were found on the path.", "doubts": ["Some of these results are doubtful; see the notes after them."], "values": [{"quantity": "barrier, from the bound molecule to the highest saddle", "eV": {"r²SCAN+rVV10": 2.34, "HSE06-D3(BJ)": 2.38, "optB88-vdW": 2.13, "rev-vdW-DF2": 2.08, "ωB97M-V": 2.62}, "agreement": "The slab's 5 methods with dispersion span 0.54 eV, or 23% of r²SCAN+rVV10's value."}, {"quantity": "energy of the highest saddle, from the reactants apart", "eV": {"r²SCAN+rVV10": 0.48, "HSE06-D3(BJ)": 0.69, "optB88-vdW": 0.26, "rev-vdW-DF2": 0.59, "ωB97M-V": 0.66}, "agreement": "The slab's 5 methods with dispersion agree on the sign, and span 0.43 eV, or 90% of r²SCAN+rVV10's value."}, {"quantity": "reaction energy with all the products on the surface, from the reactants apart", "eV": {"r²SCAN+rVV10": -0.1, "HSE06-D3(BJ)": -0.05, "optB88-vdW": -0.16, "rev-vdW-DF2": 0.18, "ωB97M-V": -0.17}, "agreement": "The slab's 5 methods with dispersion disagree on the sign, and span 0.35 eV, or 350% of r²SCAN+rVV10's value."}, {"quantity": "reaction energy with the by-product in the gas, from the reactants apart", "eV": {"r²SCAN+rVV10": 0.53, "HSE06-D3(BJ)": 0.49, "optB88-vdW": 0.49, "rev-vdW-DF2": 0.72, "ωB97M-V": 0.46}, "agreement": "The slab's 5 methods with dispersion agree on the sign, and span 0.26 eV, or 49% of r²SCAN+rVV10's value."}, {"quantity": "desorption energy of the by-product, which includes the surface's relaxation afterwards, with no barrier searched for", "eV": {"r²SCAN+rVV10": 0.63, "HSE06-D3(BJ)": 0.54, "optB88-vdW": 0.65, "rev-vdW-DF2": 0.54, "ωB97M-V": 0.63}, "agreement": "The slab's 5 methods with dispersion agree on the sign, and span 0.11 eV, or 17% of r²SCAN+rVV10's value."}], "notes": ["Where two minima follow each other on the path, the saddle between them wasn't located. They can differ in conformation or in bonding."], "states": [{"state": "saddle 3", "is": "a saddle", "energy_eV": 0.48, "lengths_Å": {"H130–O152": 0.99, "Hf151–N97": 3.95, "N97–H130": 2.14, "Hf151–O152": 2.23, "Hf151–O155": 3.83}, "angles_deg": {"N97–H130–O152": 131, "Hf151–O152–H130": 115, "H130–N97–Hf151": 43, "O152–Hf151–N97": 46, "O155–Hf151–N97": 73}, "imaginary_wavenumber_per_cm": 112, "bonded_neighbours_Å": {"N97": "Si86 1.64, Si70 1.65", "H130": "O152 0.99", "Hf151": "8 O at 1.94 to 2.26, N157 2.65, N165 2.68, N161 2.69", "O152": "H130 0.99, N153 1.60, Hf151 2.23", "O155": "N153 1.18"}, "bader_charges_e": {"N97": -2.31, "H130": 0.65, "Hf151": 2.71, "O152": -0.91, "O155": -0.34}, "gap_eV": {"r²SCAN+rVV10": 1.94, "HSE06-D3(BJ)": 3.1}, "dipole_e_Å": -1.1, "other_bonds_since_the_reactants": "N103–H144, O141–Hf151 and Hf151–O166 formed, and O141–H144, Hf151–N153 and Hf151–O164 parted"}, {"state": "the path's end", "is": "a minimum", "energy_eV": -0.1, "lengths_Å": {"H130–O152": 0.98, "Hf151–N97": 2.28, "N97–H130": 4.61, "Hf151–O152": 4.1, "Hf151–O155": 6.16}, "bonded_neighbours_Å": {"N97": "Si86 1.70, Si70 1.73, Hf151 2.28", "H130": "O152 0.98", "Hf151": "O141 1.93, O163 2.21, O167 2.23, O156 2.24, O166 2.27, O160 2.28, O159 2.35, N97 2.28, N161 2.66, N165 2.69, N157 2.75", "O152": "H130 0.98, N153 1.42", "O155": "N153 1.19"}, "bader_charges_e": {"N97": -2.26, "H130": 0.64, "Hf151": 2.7, "O152": -0.73, "O155": -0.41}, "gap_eV": {"r²SCAN+rVV10": 2.66, "HSE06-D3(BJ)": 3.78}, "dipole_e_Å": -1.45, "other_bonds_since_the_reactants": "N103–H144, O141–Hf151 and Hf151–O166 formed, and O141–H144, Hf151–N153 and Hf151–O164 parted"}, {"state": "the surface after the step", "is": "a minimum", "lengths_Å": {"Hf151–N97": 2.3}, "bonded_neighbours_Å": {"N97": "Si86 1.70, Si70 1.73, Hf151 2.30", "Hf151": "O141 1.93, O167 2.21, O163 2.23, O166 2.25, O156 2.26, O160 2.27, O159 2.32, N97 2.30, N161 2.66, N165 2.67, N157 2.74"}, "bader_charges_e": {"N97": -2.26, "Hf151": 2.7}, "gap_eV": {"r²SCAN+rVV10": 2.67, "HSE06-D3(BJ)": 3.79}, "band_edges_from_the_vacuum_eV": {"r²SCAN+rVV10": {"highest_filled": -7.01, "lowest_empty": -4.34}, "HSE06-D3(BJ)": {"highest_filled": -7.66, "lowest_empty": -3.86}}, "dipole_e_Å": -1.55, "other_bonds_since_the_reactants": "N103–H144, O141–Hf151 and Hf151–O166 formed, and O141–H144 and Hf151–O164 parted"}], "notes_on_the_results": {"doubts": ["By the path's start, O141–H144 parted too. The energies include that."]}}], "rates": {"about": "Rates are by transition-state theory, from each named method's energies on r²SCAN+rVV10's structures, with a value for each temperature. The spread is the range of the methods' logarithms. rev-vdW-DF2 and optB88-vdW are close kin, so their agreement shows little. Gases are ideal, with their translation, rigid rotation, symmetry number and spin. Calculated vibrations are r²SCAN+rVV10's harmonic ones, of the whole molecule and of the surface's light atoms that it engages. A small imaginary one counts as real, and any under 50 cm⁻¹ is raised to that. Estimated vibrations come from a rule of ours, which turns a gas's rigid motions into soft vibrations and is fitted to calculated ones, so their prefactors are only typical ones. On 919 calculated states, most of them outside that fit, it misses the free energy's thermal part by 12% on average (about 13-fold in a rate at 280 °C), and by far more with bulky ligands, so it's shifted to match a like calculated state where there is one. Every site is taken to cover 0.2 nm², to match the calculated one, to ignore its neighbours and to trap each molecule that strikes it while it's empty. Desorption follows from that by detailed balance. “At once” marks a constant over kT/h, about 10¹³ s⁻¹, where this theory fails and no spread is given. A reaction's rate is how fast an unreacted site is converted for good, if that were its only reaction. A product can fall back until its by-product leaves, or until a further step uses it up, which is assumed to take a second. Only the time that a site spends unreacted is counted, so a rate can exceed that step's. The rate includes the wait for a molecule, so it can't exceed the collisions, and methods that all reach that limit may still differ on the barrier. Tunnelling, other conformers and a weakly bound molecule's free gliding are left out, so the spread isn't the whole error. These are single steps on an ideal face, and not rates of growth.", "celsius": [150, 250, 350, 450], "gas_pressure_Pa": 10, "log10_collisions_with_a_site_per_second": [4.1, 4.0, 4.0, 4.0], "the_whole_molecule": {"vibrations": "calculated", "entropy_of_adsorption_J_per_mol_K_at_250_C_and_1_bar": -217, "desorption": {"log10_prefactor_per_second_at_250_C": 19.2, "arrhenius_activation_energy_eV_at_250_C": {"r²SCAN+rVV10": 1.73, "rev-vdW-DF2": 1.36, "optB88-vdW": 1.75, "HSE06-D3(BJ)": 1.57, "ωB97M-V": 1.84}, "log10_rate_constant_per_second": {"r²SCAN+rVV10": [-1.5, 2.5, 5.2, 7.1], "rev-vdW-DF2": [3.0, 6.1, 8.2, 9.6], "optB88-vdW": [-1.7, 2.3, 5.0, 6.9], "HSE06-D3(BJ)": [0.5, 4.1, 6.5, 8.2], "ωB97M-V": [-2.7, 1.5, 4.3, 6.3], "spread": [5.7, 4.6, 3.9, 3.3]}}, "log10_share_of_sites_taken_if_it_did_not_react": {"r²SCAN+rVV10": [0.0, 0.0, -1.2, -3.1], "rev-vdW-DF2": [0.0, -2.0, -4.1, -5.7], "optB88-vdW": [0.0, 0.0, -1.0, -3.0], "HSE06-D3(BJ)": [0.0, -0.3, -2.5, -4.2], "ωB97M-V": [0.0, 0.0, -0.5, -2.4], "spread": [0.0, 2.0, 3.6, 3.3]}}, "reactions": [{"equation": "O–H* + Hf(NO₃)₄ → O–Hf(NO₃)₃* + HNO₃", "vibrations": "calculated", "over_its_transition_state_from_the_bound_molecule": {"log10_prefactor_per_second_at_250_C": 12.1, "arrhenius_activation_energy_eV_at_250_C": {"r²SCAN+rVV10": 0.98, "rev-vdW-DF2": 0.94, "optB88-vdW": 1.01, "HSE06-D3(BJ)": 0.99, "ωB97M-V": 1.05}, "log10_rate_constant_per_second": {"r²SCAN+rVV10": [0.4, 2.7, 4.2, 5.3], "rev-vdW-DF2": [0.8, 3.0, 4.5, 5.5], "optB88-vdW": [0.1, 2.4, 4.0, 5.1], "HSE06-D3(BJ)": [0.3, 2.6, 4.1, 5.2], "ωB97M-V": [-0.4, 2.0, 3.6, 4.8], "spread": [1.2, 1.0, 0.9, 0.7]}}, "log10_reverse_rate_constant_per_second": {"r²SCAN+rVV10": [12.9, 12.8, 12.7, 12.7], "rev-vdW-DF2": [12.9, 12.8, 12.8, 12.7], "optB88-vdW": [12.9, 12.8, 12.7, 12.7], "HSE06-D3(BJ)": [12.8, 12.8, 12.7, 12.7], "ωB97M-V": [12.7, 12.6, 12.6, 12.6], "spread": [0.2, 0.2, 0.2, 0.1]}, "desorption_of_its_by_product": {"log10_prefactor_per_second_at_250_C": 19.1, "arrhenius_activation_energy_eV_at_250_C": {"r²SCAN+rVV10": 0.76, "ωB97M-V": 0.75}, "log10_rate_constant_per_second": {"r²SCAN+rVV10": [10.0, 11.8, 12.9, "at once"], "rev-vdW-DF2": ["at once", "at once", "at once", "at once"], "optB88-vdW": [11.9, "at once", "at once", "at once"], "HSE06-D3(BJ)": ["at once", "at once", "at once", "at once"], "ωB97M-V": [10.1, 11.9, 13.0, "at once"]}}, "log10_chance_that_a_colliding_molecule_reacts_before_it_leaves": {"r²SCAN+rVV10": [-1.0, -1.0, -1.2, -1.8], "rev-vdW-DF2": [-2.3, -3.1, -3.7, -4.1], "optB88-vdW": [-0.1, -0.3, -1.1, -1.8], "HSE06-D3(BJ)": [-0.4, -1.5, -2.4, -3.0], "ωB97M-V": [-0.4, -0.5, -0.9, -1.6], "spread": [2.2, 2.8, 2.8, 2.5]}, "log10_rate_per_site_per_second_if_it_were_the_only_reaction": {"r²SCAN+rVV10": [-2.4, 1.6, 2.8, 2.1], "rev-vdW-DF2": [0.6, 1.0, 0.3, -0.2], "optB88-vdW": [-0.9, 2.3, 2.9, 2.1], "HSE06-D3(BJ)": [0.2, 2.3, 1.6, 1.0], "ωB97M-V": [-2.9, 1.1, 2.9, 2.4], "spread": [3.5, 1.3, 2.6, 2.6]}}, {"equation": "N–H* + Hf(NO₃)₄ → N–Hf(NO₃)₃* + HNO₃", "vibrations": "calculated and estimated", "over_its_transition_state_from_the_bound_molecule": {"log10_prefactor_per_second_at_250_C": 12.1, "log10_rate_constant_per_second": {"r²SCAN+rVV10": [-15.3, -10.1, -6.5, -3.9], "rev-vdW-DF2": [-12.2, -7.6, -4.4, -2.1], "optB88-vdW": [-12.8, -8.1, -4.8, -2.5], "HSE06-D3(BJ)": [-15.8, -10.5, -6.9, -4.2], "ωB97M-V": [-18.7, -12.8, -8.8, -5.9], "spread": [6.5, 5.2, 4.4, 3.8]}}, "log10_rate_per_site_per_second_if_it_were_the_only_reaction": {"r²SCAN+rVV10": [-15.3, -10.1, -7.7, -7.0], "rev-vdW-DF2": [-12.2, -9.6, -8.5, -7.8], "optB88-vdW": [-12.8, -8.1, -5.9, -5.4], "HSE06-D3(BJ)": [-15.8, -10.8, -9.3, -8.5], "ωB97M-V": [-18.7, -12.8, -9.3, -8.3], "spread": [6.5, 4.7, 3.4, 3.1]}}]}, "notes_on_the_results": {"doubts": ["The crystal's own narrow channels run straight through the slab, to its held back. Its lowest empty level lies at its back.", "One of the face's protons moved to, or well towards, another atom under the bound molecule. The binding includes that, and no barrier to it was searched for."]}, "run_times": ["placing of the adsorbate's starts, by geometry alone: 5 s on 4 vCPUs (Intel Xeon).", "relaxations with a learned potential, and not DFT, 2 runs (167 atoms): 2 to 33 s each on one shared H100.", "anneals by molecular dynamics, and relaxations with a learned potential, and not DFT, 3 runs (162 to 167 atoms): 39 to 59 s each on one shared H100.", "search for poses with the learned potential PET-MAD-S 1.6.0 and D3 (167 atoms): 1,468 s on 16 vCPUs (Intel Xeon).", "r²SCAN+rVV10 relaxation, with the learned potential PET-MAD choosing the steps, 15 runs (150 to 167 atoms): 42 to 475 s each on 16 vCPUs (AMD EPYC, Intel Xeon).", "r²SCAN+rVV10 single point, with a search for lower electronic states, 26 runs (150 to 167 atoms): 46 to 415 s each on 16 vCPUs (AMD EPYC, Intel Xeon).", "r²SCAN+rVV10 relaxation of a molecule in the DFT code, with the learned potential PET-MAD choosing the steps (17 atoms): 43 s on 16 vCPUs (AMD EPYC).", "r²SCAN+rVV10 single point of a molecule in the DFT code, with a search for lower electronic states (17 atoms): 58 s on 16 vCPUs (AMD EPYC).", "search for the step's paths with the learned potential PET-MAD and D3(BJ), 2 runs (167 atoms): 6,029 to 10,393 s each on 32 vCPUs (Intel Xeon).", "first guesses at the step's saddles with the learned potential PET-MAD and D3(BJ), 2 runs (167 atoms): 553 to 628 s each on 16 vCPUs (Intel Xeon).", "searches for saddles and their ends with a learned potential, and not DFT, 5 runs (167 atoms): 33 to 726 s each on one shared H100.", "turning groups about their bonds, with no energies: 2 s on 4 vCPUs (AMD EPYC).", "checks of the proposed structures with the learned potential PET-MAD and D3(BJ) (167 atoms): 789 s on 8 vCPUs (Intel Xeon).", "r²SCAN+rVV10 search for saddles and their ends in the DFT code, with the learned potential PET-MAD choosing the steps, 2 runs (167 atoms): 756 to 2,374 s each on 32 vCPUs (AMD EPYC, Intel Xeon).", "r²SCAN+rVV10 search for saddles and their ends in the DFT code, with the learned potential PET-MAD choosing the steps, 4 runs (167 atoms): 508 to 4,965 s each on 16 vCPUs (AMD EPYC, Intel Xeon).", "r²SCAN+rVV10 relaxation of a molecule in the DFT code, with the learned potential PET-MAD choosing the steps, 2 runs (5 atoms): 53 to 64 s each on 8 vCPUs (Intel Xeon).", "r²SCAN+rVV10 single point of a molecule in the DFT code, with a search for lower electronic states, 2 runs (5 atoms): 29 to 80 s each on 8 vCPUs (Intel Xeon).", "rev-vdW-DF2 single point, with a search for lower electronic states, 3 runs (150 to 167 atoms): 41 to 205 s each on 16 vCPUs (AMD EPYC, Intel Xeon).", "optB88-vdW single point, with a search for lower electronic states, 3 runs (150 to 167 atoms): 40 to 140 s each on 16 vCPUs (AMD EPYC, Intel Xeon).", "HSE06-D3(BJ) single point, with a search for lower electronic states, 2 runs (162 to 167 atoms): 231 to 587 s each on 16 vCPUs (AMD EPYC, Intel Xeon).", "ωB97M-V single point, with a search for lower electronic states, 2 runs (162 to 167 atoms): 1,009 to 2,452 s each on 16 vCPUs (Intel Xeon).", "rev-vdW-DF2 single point of a molecule in the DFT code, with a search for lower electronic states (17 atoms): 25 s on 16 vCPUs (AMD EPYC).", "optB88-vdW single point of a molecule in the DFT code, with a search for lower electronic states (17 atoms): 22 s on 16 vCPUs (AMD EPYC).", "HSE06-D3(BJ) single point of a molecule in the DFT code, with a search for lower electronic states (17 atoms): 12 s on one H100.", "ωB97M-V single point of a molecule in the DFT code, with a search for lower electronic states (17 atoms): 20 s on one H100.", "rev-vdW-DF2 single point of a molecule in the DFT code, with a search for lower electronic states, 2 runs (5 atoms): 20 to 77 s each on 8 vCPUs (AMD EPYC, Intel Xeon).", "optB88-vdW single point of a molecule in the DFT code, with a search for lower electronic states, 2 runs (5 atoms): 21 to 78 s each on 8 vCPUs (AMD EPYC, Intel Xeon).", "HSE06-D3(BJ) single point of a molecule in the DFT code, with a search for lower electronic states, 2 runs (5 atoms): 25 to 80 s each on 8 vCPUs (AMD EPYC, Intel Xeon).", "ωB97M-V single point of a molecule in the DFT code, with a search for lower electronic states, 2 runs (5 atoms): 90 to 229 s each on 8 vCPUs (AMD EPYC, Intel Xeon).", "HSE06-D3(BJ) single point, with a search for lower electronic states (150 atoms): 17 s on one H200.", "ωB97M-V single point, with a search for lower electronic states (150 atoms): 26 s on one H200.", "rev-vdW-DF2 single points on 5 structures in the DFT code, with a search for lower electronic states (167 atoms): 270 s on 16 vCPUs (AMD EPYC).", "optB88-vdW single points on 5 structures in the DFT code, with a search for lower electronic states (167 atoms): 320 s on 16 vCPUs (AMD EPYC).", "HSE06-D3(BJ) single points on 5 structures in the DFT code, with a search for lower electronic states (167 atoms): 1,238 s on 16 vCPUs (AMD EPYC).", "ωB97M-V single points on 5 structures in the DFT code, with a search for lower electronic states (167 atoms): 4,887 s on 16 vCPUs (AMD EPYC).", "rev-vdW-DF2 single points on 8 structures in the DFT code, with a search for lower electronic states (167 atoms): 430 s on 16 vCPUs (AMD EPYC).", "optB88-vdW single points on 8 structures in the DFT code, with a search for lower electronic states (167 atoms): 1,685 s on 16 vCPUs (Intel Xeon).", "HSE06-D3(BJ) single points on 8 structures in the DFT code, with a search for lower electronic states (167 atoms): 1,669 s on 16 vCPUs (AMD EPYC).", "ωB97M-V single points on 8 structures in the DFT code, with a search for lower electronic states (167 atoms): 8,799 s on 16 vCPUs (Intel Xeon).", "r²SCAN+rVV10 force constants by finite differences in the DFT code, 14 runs (17 to 167 atoms): 233 to 1,640 s each on 16 vCPUs (AMD EPYC, Intel Xeon).", "r²SCAN+rVV10 force constants by finite differences in the DFT code (5 atoms): 121 s on 8 vCPUs (AMD EPYC)."]}